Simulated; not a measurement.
{"formula": "Mg4PdIn", "space_group": "I4/mcm", "property": "plasma frequency and Fermi velocity", "method": {"name": "r²SCAN", "program": "The DFT code and BoltzTraP2 26.3.1", "known_error": "In our tests on 28 metals, its plasma frequencies missed the measured ones by 13% in the median and were mostly too high, most of all in the magnets Fe and FeSn, at 1.7 and 2.6 times the measured."}, "notes": ["BoltzTraP2 interpolated the bands from 3649 irreducible k-points. The sums over the Fermi surface are at 300 K, without spin–orbit coupling. The plasma frequency is Drude's, unscreened. All electrons are taken to have one mean free path λ, which isn't calculated. Correlations that make electrons heavier are left out."], "values": {"plasma_frequency_eV": 5.58, "rms_fermi_velocity_1e5_m_per_s": 8.53, "resistivity_times_mean_free_path_1e-16_ohm_m2": 14.5, "lowest_plasma_frequency_eV": 5.16, "highest_plasma_frequency_eV": 5.78, "resistivity_times_mean_free_path_along_best_axis_1e-16_ohm_m2": 13.8, "resistivity_times_mean_free_path_along_worst_axis_1e-16_ohm_m2": 16.4}, "structure": {"cell": {"a": 6.71, "c": 11.349}, "sites": [["Mg", "16l", 0.1678, 0.6678, 0.141], ["Pd", "4a", 0, 0, 0.25], ["In", "4c", 0, 0, 0]], "relaxed_in": "r²SCAN", "starting_structure": "a calculated one from the Alexandria database"}, "ground_state": {"method": "r²SCAN", "program": "dft", "energy_above_hull_meV_per_atom": 51, "magnetic_order": "none"}, "notes_on_the_results": {"notes": ["The plasma frequency is 5.78 eV in the ab plane and 5.16 along c, with a root mean square of 5.58. On their own k-mesh, these sums have 0.35 states per eV and atom at the Fermi level.", "The resistivity times λ is 13.8 × 10⁻¹⁶ Ω m² in the ab plane and 16.4 along c, with a harmonic mean of 14.5."]}, "run_times": {"this_property": ["r²SCAN single point with band energies (12 atoms, 200 k-points, bands at 38 k-points): 17 s on 4 vCPUs (AMD EPYC).", "r²SCAN single point with band energies, 12 runs (12 atoms, 200 k-points): from 8 s (bands at 210 k-points) to 47 s (bands at 1,352 k-points) on 16 vCPUs (AMD EPYC), summing to 4.8 min.", "BoltzTraP2, band interpolation and Boltzmann transport, 5 runs (12 atoms, 7 bands): from 10 s (38 irreducible k-points) to 19 s (1,352 irreducible k-points) on 4 vCPUs (AMD EPYC), summing to 63 s.", "BoltzTraP2, band interpolation and Boltzmann transport (12 atoms, 7 bands, 3,649 irreducible k-points): 89 s on 32 vCPUs (AMD EPYC).", "Together these used 2.2 vCPU-hours."]}}